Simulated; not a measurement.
{"formula": "LaNiSb", "space_group": "P6_3/mmc", "property": "phonon-limited electrical resistivity", "method": {"name": "An attempt at harmonic phonons and their coupling to the electrons by linear response in r²SCAN, without spin–orbit coupling", "program": "dft", "known_error": "In our tests, several metals that have been made had an imaginary phonon in PBEsol, and of the 48 that didn't, three had one in r²SCAN."}, "structure": {"cell": {"a": 4.396, "c": 8.54}, "sites": [["La", "2a", 0, 0, 0], ["Ni", "2c", "1/3", "2/3", 0.25], ["Sb", "2d", "1/3", "2/3", 0.75]], "relaxed_in": "r²SCAN", "starting_structure": "a calculated one from the Materials Project"}, "values": {"resistivity_300K_microohm_cm": null}, "ground_state": {"method": "r²SCAN", "program": "dft", "energy_above_hull_meV_per_atom": 55, "magnetic_order": "none"}, "notes_on_the_results": {"notes": ["No value is given. In r²SCAN it has an imaginary harmonic phonon, of 2.7i meV at Γ. The crystal may distort, or be held by its atoms' own motion, or the functional may be wrong. A mode this small can also come from too few k-points. In that phonon, Ni has 90% of the atoms' mean square displacement. That displacement is 100% along c. Of the mean square motion between Ni and its nearest neighbours (Sb), nearly all is across the bonds."]}, "run_times": {"this_property": ["r²SCAN single point, 2 runs (6 atoms): 12 s (81 k-points) and 13 s (726 k-points) on 4 vCPUs (Intel Xeon).", "r²SCAN relaxation (6 atoms, 405 k-points, 3 steps): 11 s on 4 vCPUs (Intel Xeon).", "r²SCAN DFPT electron–phonon coupling with its ground state, Boltzmann resistivity and Eliashberg equations, stopped early after an imaginary phonon (6 atoms, 486 k-points, 18-point q-mesh): 76 s on 60 vCPUs (Intel Xeon).", "Together these used 78 vCPU-minutes."]}}